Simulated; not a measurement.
{"formula": "Ga2TeSeS", "space_group": "Cc", "property": "refractive index and optical absorption", "method": {"name": "r²SCAN+rVV10 by independent particles, moved to HSE06's gap, without excitons, local fields, phonons or spin–orbit coupling", "program": "dft", "known_error": "In our tests on 54 crystals with direct gaps over 1.2 eV, it missed the refractive index measured below the gap by 3% on average, while Abbe numbers were about a quarter too high, and absorption near the edge was often only half the measured."}, "notes": ["If p, d or f levels of Te form a band edge, spin–orbit coupling mixes them, which can shrink the spread between polarisations.", "The onsets share the error of HSE06's gap. In our tests on 150 semiconductors to which it gave 1 to 4 eV, HSE06 missed the measured gap by 0.3 eV on average, and was up to about 1 eV too narrow in ionic ones.", "The remaining notes are on the crystal's structure and ground state.", "The gap in r²SCAN+rVV10 is typically 20 to 30% too narrow, by our tests."], "caution": "Some of these results are doubtful; see the notes after them.", "structure": {"cell": {"a": 11.679, "b": 7.116, "c": 7.424, "beta": 120.84}, "sites": [["Ga", "4a", 0, 0.0506, 0], ["Ga", "4a", 0.1727, 0.393, 0.5125], ["Te", "4a", 0.0193, 0.4083, 0.106], ["Se", "4a", 0.2068, 0.1002, 0.6764], ["S", "4a", 0.3682, 0.4356, 0.133]], "relaxed_in": "r²SCAN+rVV10", "starting_structure": "a calculated one from the Open Quantum Materials Database"}, "values": {"refractive_index_at_long_wavelengths": 2.63, "electronic_permittivity": 6.92, "refractive_index_at_589_nm": 2.87, "refractive_index_at_589_nm_by_polarisation": {"at 9° from a": 2.82, "along b": 2.88, "nearly perpendicular to the ab plane": 2.92}, "birefringence_at_long_wavelengths": 0.102, "birefringence_at_589_nm": 0.1, "abbe_number": null, "onset_of_direct_absorption_at_1_per_μm_eV": 2.41, "onset_above_band_gap_eV": 0.11, "onset_of_direct_absorption_at_10_per_μm_eV": 3.12, "direct_absorption_at_589_nm_per_μm": 0, "efficiency_of_an_ideal_solar_cell_0.5_μm_thick_by_direct_absorption_percent": 13.4}, "ground_state": {"method": "r²SCAN+rVV10", "program": "dft", "energy_above_hull_meV_per_atom": 45, "magnetic_order": "none"}, "notes_on_the_results": {"notes": ["Every transition is moved up by 0.50 eV, which makes the least direct gap 2.30 eV, as in HSE06. That is also its band gap.", "The transition across r²SCAN+rVV10's least direct gap, at Γ, is allowed: its Kane energy 2|p|²/m is 2.05 eV, as a mean over polarisations.", "Some polarisation reaches 1 per μm at 2.31 eV, and at 2.74 eV all of them do, a spread of 0.43 eV. The first polarisation lies at 11° from c and the last at 45° from a, 87° apart.", "Up to 9 eV, the mean ε₂, smoothed by 0.1 eV, has peaks of 9.6 at 4.5 eV and 11 at 5.8 eV.", "The mean index rises by 0.2456 from 656 to 486 nm, for an Abbe number of 7.6, which doesn't count, since the crystal absorbs at or near those wavelengths.", "Sunlight (AM1.5G) offers 9.0 mA/cm² above the band gap of 2.30 eV, of which a film 500 nm thick on a mirror, with no reflection at its front, absorbs 7.3. With only the radiative loss of a perfect absorber with that gap, a film's efficiency would be 13.4%.", "Spin–orbit coupling, which is left out, narrows the least direct gap by 0.08 eV, and may move the onsets by as much."]}, "run_times": {"this_property": ["HSE06 single point with band energies (10 atoms, 36 k-points, bands at 2 k-points): 23 s on 16 vCPUs (AMD EPYC).", "r²SCAN+rVV10 single point with independent-particle optics (10 atoms, 4×4×4 k-mesh, 112 bands, k·p interpolation between the k-points): 66 s on 4 vCPUs (AMD EPYC).", "r²SCAN+rVV10 single point with independent-particle optics (10 atoms, 4×4×4 k-mesh, 1 k-point for the optics, 19 empty bands): 50 s on 4 vCPUs (AMD EPYC).", "Together these used 14 vCPU-minutes."]}}